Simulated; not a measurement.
{"formula": "BaIn2O4", "space_group": "P2_1/c", "property": "point defect", "of": {"defect": "Pm on In's site", "site": ["In", "4e", 0.4445, 0.2462, 0.4462]}, "method": {"name": "r²SCAN supercell at one k-point, searched from several starting structures in PBEsol, relaxed in VASP, given its energies by single points in our DFT code, corrected for its size, and set against HSE06's band edges, with VASP's changes of energy in a larger supercell of 224 atoms, with the 4f electrons of Pm held in the core, as many as Pm³⁺ has", "program": "VASP 6.6.1 for the supercells' structures, with our DFT code for their energies, our DFT code for the band edges and the permittivity, and pydefect 0.10.1 for the correction", "known_error": "This sort of defect wasn't checked systematically, but donors' levels deeper than 0.1 eV were 0.4 eV from measured ones on average, and anion vacancies' 0.6 eV; any level at which the 4f shell of Pm gains or loses an electron is missing, and so is any charge that needs one; formation energies were 0.5 eV off for Schottky and Frenkel pairs, nearly all in halides, and a like calculation of neutral oxygen vacancies was 0.8 eV off; those tests had no larger supercell. All those tests but the oxygen vacancies' had VASP's energies for the supercells, and not our DFT code's. The cells weren't relaxed again in our DFT code, which would usually change the energies only slightly."}, "notes": ["The 4f electrons of Pm are held in the core, so any band edge, level or trapping that they would bring is left out.", "O₂ is taken as no richer than at 1000 K and 1 bar, and all else is at 0 K.", "The remaining notes are on the crystal's structure and ground state.", "The gap of an oxide of Zn, Cd, In or tetravalent Sn in r²SCAN is often half the real one."], "caution": "Some of these results are doubtful; see the notes after them.", "structure": {"cell": {"a": 10.424, "b": 5.847, "c": 14.478, "beta": 110.06}, "sites": [["Ba", "4e", 0.0799, 0.2438, 0.4384], ["Ba", "4e", 0.2461, 0.7436, 0.3092], ["In", "4e", 0.0821, 0.2433, 0.1864], ["In", "4e", 0.2729, 0.7496, 0.5701], ["In", "4e", 0.3784, 0.2457, 0.6929], ["In", "4e", 0.4445, 0.2462, 0.4462], ["O", "4e", 0.0089, 0.0175, 0.2677], ["O", "4e", 0.0914, 0.6948, 0.4463], ["O", "4e", 0.1881, 0.0419, 0.6149], ["O", "4e", 0.2155, 0.5069, 0.6543], ["O", "4e", 0.2833, 0.2025, 0.8168], ["O", "4e", 0.367, 0.5755, 0.9803], ["O", "4e", 0.419, 0.0523, 0.065], ["O", "4e", 0.4614, 0.5958, 0.1917]], "relaxed_in": "r²SCAN", "starting_structure": "a calculated one from the Materials Project"}, "values": {"host_band_gap_eV": 2.71, "stable_charges": [0], "further_charges_may_be_stable": true, "transition_levels": [], "formation_energy_with_fermi_level_at_valence_band_top_eV": {"0": 0.47}, "formation_energy_with_fermi_level_in_mid_gap_eV": 0.47, "growth_for_these_energies": {"favours_the_defect": "most", "chemical_potentials_from_elements_at_0_K_eV": {"Pm": -4.68, "In": -0.03}, "in_equilibrium_with": ["solid In₂O₃ from the Materials Project", "solid PmInO₃ (structure by analogy)"]}}, "ground_state": {"method": "r²SCAN", "program": "our DFT code", "energy_above_hull_meV_per_atom": 20, "magnetic_order": "none"}, "notes_on_the_results": {"notes": ["Charges from +2 to −2 were calculated, in a supercell of 112 atoms whose images lie 11.7 Å apart. There, at one mean-value k-point, away from Γ, VASP relaxed 131 defect structures with PBEsol, and then, with r²SCAN, the best at each charge that the defect held. A relaxation stops, often at its first step in the second functional, once it is predicted to gain under 4 meV more in the first or 8 meV in the second, and that gain is counted. One that runs out of steps may have up to 50 meV left. The size correction (after Kumagai and Oba) uses a static permittivity of 16 to 33 by axis. Each of three sites of In had its own search through the charges. The numbers here are for the site In4, on which the defect costs least in r²SCAN, to within 0.1 eV, in mid-gap. Of the four sites that In has, only three were calculated.", "Aligned by the mean electrostatic potential, HSE06's valence-band top lies 0.72 eV below r²SCAN's, and its conduction-band bottom 0.16 eV above r²SCAN's, whose gap is 1.83 eV with the supercell's settings. Unless it is said below, a deep level stays put while those edges move, so its depth changes by that edge's shift.", "The formation energies and levels are from single points in our DFT code with r²SCAN, at the same k-point, on the structures that VASP relaxed: the perfect cell's and the defect's at charges of +2 and 0, and also as the trapped hole distorts it. The elements' energies are our DFT code's too, as the chemical potentials are. The structures, the spins, the orbitals that decide which states count, the changes in the larger supercell and the relaxation that follows a capture are VASP's. So are r²SCAN's own gap and band edges above, and the energy by which the perfect crystal traps a carrier, which therefore compares only roughly with the energies here. Any other structure's energy is VASP's, plus the two codes' difference at the nearest of those charges. Our DFT code holds the 4f electrons of Pm in the core too, with an f projector that was set by agreement with VASP.", "With r²SCAN, VASP also relaxed the states that are stable or nearly so in a larger supercell, of 224 atoms whose images lie 14.7 Å apart, and corrected them likewise. That changed their energies by +0.04 eV at +2, +0.02 eV at +1 with the hole trapped and 0.00 eV at 0. The results include those changes, while the structures, the relaxation that follows a capture and any other state's energy are the first cell's. Counting from the valence-band top, the first cell alone gave (+2/+1) unsettled at 0.10 eV; (+1/0) at 0.41 eV. Not all of that is settled.", "The charges' crossing (+2/0) lies 0.24 eV above the valence-band top.", "At a charge of 0, it has 6 O at 2.20 to 2.60 Å, where In had 6 O at 2.06 to 2.66 Å. At a charge of +2, it has 6 O at 2.20 to 2.47 Å, where In had 6 O at 2.06 to 2.66 Å, and one O atom has moved 2.9 Å off its site, and two O have formed a bond of 1.49 Å. At a charge of +1 the defect has the localised hole. 72% of its orbital is on one O, with 10% on another O nearby. The first O's 2 bonds to In, of 2.15 Å, lengthen by 0.12 Å, and its 4 bonds to Ba, of 2.66 to 3.19 Å, lengthen by between 0.04 and 0.13 Å.", "The following capture's numbers are only for information, and aren't settled, since the energy of one of its two charges isn't. At a charge of +1 the defect can capture an electron from the conduction-band bottom, which frees 2.32 eV. The atoms then move, by 3.7 amu^½ Å in mass-weighted distance, and give 0.92 eV to phonons, so the emission peaks at 1.41 eV. Of that relaxation, 0.28 eV is the correction for the cell's size, mostly for the ions' polarisation beyond it. The motion and its forces are only those within the cell. By the forces that set off that motion, the phonons' mean energy is 39 meV, and so the Huang–Rhys factor is 23. That makes the band 0.45 eV wide at half its height in the cold, and 0.56 eV at 300 K. The two states' parabolas cross 0.54 eV up, which is the classical barrier to capture without light. Any error in HSE06's gap passes into these energies.", "The levels on the other sites are only for information, and are from r²SCAN's energies in the first supercell, counted from HSE06's valence-band top. On In2 it costs 0.26 eV more in mid-gap, and has (+2/+1) at 0.35 eV; (+1/0) at 0.39 eV. On In1 it costs 0.52 eV more in mid-gap, and has (+2/+1) unsettled at 0.04 eV; (+1/0) at 0.58 eV.", "A hole traps itself beside it by 0.40 eV, and in the perfect crystal by 0.39 eV, both by VASP, so the defect hardly binds it, and the energy and levels at a charge of +1 aren't counted. Whether a charge more positive than 0 is stable isn't known, since that turns on an energy that this method can't give.", "These numbers aren't settled, and are only for information. With the Fermi level at the valence-band top, the formation energy came out at 0.00 eV at a charge of +2 and 0.09 eV at +1. A localised carrier's energy is from an orbital of the distorted cell without it, and moves with its band edge from r²SCAN to HSE06. Counted from the valence-band top, the runs put the level (+2/+1) at 0.09 eV and the level (+1/0) at 0.39 eV.", "An electron that might trap itself beside it wasn't sought. This Pm has no valence electron left to give once the defect's charge is 0, so at +2 the further holes are on the host's atoms. Only the nearest neighbours are listed, so longer bonds may be left out. An element's sites are numbered in the order in which the structure lists them. HSE06 often makes so wide a gap too narrow, by a few tenths of an eV or, in the widest, by over 2 eV, so levels may lie further from one edge or both than is given, and one just inside the true gap may be missed. The edges' error also passes into the formation energies of charged states, and of those with a shallow or localised carrier.", "The remaining notes are on the crystal's structure and ground state.", "The crystal lies 20 meV per atom above another structure of this formula, one from OQMD in space group P2_1/m."]}, "run_times": {"this_property": ["Our DFT code, r²SCAN single point (56 atoms, 12 k-points): 59 s on 4 vCPUs (Intel Xeon Platinum 8124M).", "Our DFT code, HSE06 single point with band energies (56 atoms, 12 k-points, bands at 7 k-points): 13 min on 32 vCPUs (Intel Xeon).", "Our DFT code, r²SCAN single point with band energies (56 atoms, 30 k-points, bands at 4 k-points): 38 s on 4 vCPUs (Intel Xeon 6975P-C).", "Our DFT code, r²SCAN DFPT Γ-point phonons, permittivity and Born charges with their ground state (56 atoms, 18 k-points, further k-points of its own for the field's response): 10 min on 16 vCPUs (AMD EPYC).", "pydefect, finite-size charge corrections, 148 runs: 2 to 9 s each on 4 vCPUs, summing to 6.9 min.", "Our DFT code, r²SCAN single point, 3 runs (112 atoms, 1 k-point): from 29 s (charged cell) to 32 s on 16 vCPUs (Intel Xeon), summing to 92 s.", "Our DFT code, r²SCAN single point (112 atoms, 1 k-point): 2.5 min on 4 vCPUs (Intel Xeon).", "Our DFT code, r²SCAN single point with band energies (56 atoms, 30 k-points, bands at 12 k-points): 2.3 min on 4 vCPUs (Intel Xeon).", "Its runs, timed or not, include those on the perfect crystal, and any on an element, but not those behind its hull of competing phases."]}}